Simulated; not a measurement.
{"formula": "MgPd5Pt2", "space_group": "Pbam", "property": "Bader charges", "method": {"name": "r²SCAN, with Bader's analysis of the density", "program": "our DFT code", "known_error": "In our tests on over 100 crystals, our DFT code's and VASP's mean charges of an element differed by 0.01 e in the median, and by about 0.3 e at most, in perchlorates, where our DFT code's match a calculation with all the electrons."}, "notes": ["Sites are numbered by element in the order of the structure's list, and are given only where an element's atoms differ by 0.05 e or more.", "A Bader charge is not an oxidation state: in a salt it's usually smaller, and in an alloy it also counts how the atoms share the space.", "Our own script averages the atoms' charges, and gives any maximum of the density on a bond between two like atoms of a non-metal or metalloid to those atoms.", "Electrons between the atoms, as in an electride, count as an atom's unless the density has a maximum there.", "The values leave out spin–orbit coupling."], "values": {"mean_charges_e": {"Mg": 1.63, "Pd": -0.13, "Pt": -0.5}, "charges_of_unlike_sites_e": {"Pd1": -0.15, "Pd2": -0.06, "Pd3": -0.17}, "mean_basin_volumes_Å3": {"Mg": 5.1, "Pd": 15.6, "Pt": 18.6}}, "structure": {"cell": {"a": 5.499, "b": 11.042, "c": 3.969}, "sites": [["Mg", "2a", 0, 0, 0], ["Pd", "2c", 0, 0.5, 0], ["Pd", "4g", 0.0165, 0.2472, 0], ["Pd", "4h", 0.2387, 0.8766, 0.5], ["Pt", "4h", 0.2381, 0.6261, 0.5]], "relaxed_in": "r²SCAN", "starting_structure": "a calculated one from the Alexandria database"}, "ground_state": {"method": "r²SCAN", "program": "our DFT code", "energy_above_hull_meV_per_atom": 20, "magnetic_order": "none"}, "run_times": {"this_property": ["Our DFT code, r²SCAN single point with Bader charges (16 atoms, 378 k-points): 18 s on 16 vCPUs (AMD EPYC)."]}}